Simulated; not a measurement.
{"formula": "ZrSe2S", "space_group": "P2_1/m", "property": "band gap", "method": {"name": "HSE06, without phonons or spin–orbit coupling, but for the values that name the coupling", "program": "dft", "known_error": "In our tests on 150 semiconductors to which it gave 1 to 4 eV, HSE06 missed the measured gap by 0.3 eV on average, and was up to about 1 eV too narrow in ionic ones."}, "notes": ["HSE06's band edges were sought on its k-mesh, at points where the ground state's bands lie at or near their edges, and where its own levels pointed to a narrower gap. So a place that symmetry doesn't fix is usually taken from those bands, and is only rough.", "In our tests on 16 gaps under 4 eV, HSE06 with the coupling was 0.2 eV narrower than measured on average, and it can be 1 eV narrower in an ionic crystal.", "Coordinates of k are in the reciprocal axes of the conventional cell."], "values": {"band_gap_eV": 1.27, "gap_type": "indirect", "valence_top_at": "Γ", "conduction_bottom_at": "zone-boundary point k = (0.5, 0, 0)", "least_direct_gap_eV": 1.38, "least_direct_gap_at": "near k = (0.03, 0, −0.22)", "band_gap_with_spin_orbit_eV": 1.22}, "structure": {"cell": {"a": 5.348, "b": 3.731, "c": 9.308, "beta": 97.83}, "sites": [["Zr", "2e", 0.2093, 0.25, 0.3384], ["Se", "2e", 0.6317, 0.25, 0.8476], ["Se", "2e", 0.7345, 0.25, 0.4441], ["S", "2e", 0.0372, 0.25, 0.8178]], "relaxed_in": "r²SCAN+rVV10", "starting_structure": "a calculated one from the Open Quantum Materials Database"}, "ground_state": {"method": "r²SCAN+rVV10", "program": "dft", "energy_above_hull_meV_per_atom": 40, "band_gap_eV": 0.79, "magnetic_order": "none"}, "notes_on_the_results": {"notes": ["The gap with spin–orbit coupling is HSE06's, less the 0.05 eV that the coupling takes from the gap in r²SCAN on this structure.", "The remaining notes are on the crystal's structure and ground state.", "The crystal lies 40 meV per atom above another structure of this formula, one from OQMD in space group P2_1/m too but with its atoms arranged differently."]}, "run_times": {"this_property": ["HSE06 single point with band energies (8 atoms, 80 k-points, bands at 5 k-points): 28 s on 16 vCPUs (AMD EPYC).", "r²SCAN single point, 2 runs (8 atoms): 11 s (48 k-points) and 15 s (210 k-points) on 4 vCPUs (AMD EPYC).", "r²SCAN single point with band energies (8 atoms, 126 k-points, bands at 191 k-points): 10 s on 16 vCPUs (AMD EPYC).", "r²SCAN single point with band energies (8 atoms, 126 k-points, bands at 22 k-points): 12 s on 4 vCPUs (AMD EPYC).", "r²SCAN+SOC single point with band energies (8 atoms, 80 k-points, with a search for the band edges over many further k-points): 15 s on 16 vCPUs (AMD EPYC).", "Together these used 17 vCPU-minutes.", "Of these, the runs added for a study of the band edges with spin–orbit coupling (methods run: r²SCAN, r²SCAN+SOC) used 9.2 vCPU-minutes.", "A calculation may also rest on runs that weren't added for it."]}}